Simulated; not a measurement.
{"material": "amorphous ZrO₂ on InGaAs₂", "family": "amorphous insulators on silicon, germanium and other cubic channels", "design": {"channel": "InGaAs2", "host": "Zr", "guest": null, "share": 0.4, "nitrogen": 0}, "what": "one periodic stack of amorphous ZrO₂ and InGaAs₂(001), with two interfaces", "formula": "Ga24In24Zr46As40O104", "method": "A stack is periodic, with two abrupt interfaces on InGaAs₂(001), and has no native oxide, interlayer, hydrogen or fixed charge. Both of the channel's faces end in Ga and In. The insulator has just enough extra anions to take the electrons of the faces' cut bonds. The channel is an unstrained, ordered cell of eight atoms, and not a random alloy. The insulator was melted and quenched between the faces by the learned potential PET-MAD, with every mass set to 25 u, under restraints that keep the channel whole, its back bonds free of anions, the anions apart and the film unpolarised. Then r²SCAN relaxed it for up to about eight steps at one k-point, with the channel's inner planes held, and lined up the two sides by the potentials at their atoms. The insulator's edges are medians over 6 cells of the glass alone, which PET-MAD quenched and r²SCAN relaxed. They are from PBE0 with 1/ε∞ of exact exchange, in one snapshot of PET-MAD's zero-point and 300 K vibrations. The channel's edges are HSE06's at r²SCAN's lattice, with the valence edge raised as spin–orbit coupling raises r²SCAN's. The code is our DFT code, but for the channel's lattice and spin–orbit shift and the glass's ε∞, which are VASP's.", "check_against_measurements": {"summary": "This method failed its check, against internal photoemission from one group on 12 channels and photoemission from seven groups on silicon. Between channels, a change in the insulator's conduction edge over the channel's valence edge was 0.68 eV off (root mean square), where 0.5 was allowed and predicting no change gives 0.70. A change of insulator was 0.69 eV off for electrons, against 0.64, and 0.87 for holes, against 0.92. Without silica, both were about twice as far off as predicting no change. Against internal photoemission, the conduction edges of insulators other than silica lay 0.5 eV too low on silicon, on average, and 0.5 eV too high on germanium. Barriers for holes were 0.7 eV too high on average, and Al₂O₃'s and HfO₂'s on silicon 0.9 to 2.3 eV too high. Nine of the alloy channels weren't compared, SiGe among them. The channel's gap, which the barrier for electrons subtracts, is unchecked, as are the density, the permittivity and the bonds.", "properties": {}}, "caveats": ["The potential feels no long-range field, and it sets where the ions near the interface end up, and so the interface's dipole. Melting eight pairs again in r²SCAN moved their mean barriers by up to 0.7 eV, and the standard errors leave that out.", "A stack has a gap if r²SCAN gives it over 0.3 eV at its one k-point. The others are averaged in, and the mean is unsound if they are the majority.", "By our own rule, a cell is partly crystallised if its cations' strongest Bragg peak is over half a perfect crystal's. Glassy ones have 0.15 to 0.4 of it, and some lie between.", "The hybrid's gaps of these glasses can miss those of real films by about 2 eV either way. Silica's is 9.9 eV against a measured 8.9 (Afanas'ev and Stesmans, 2000)."], "this_stack": {"electron_barrier_ev": 2.75, "hole_barrier_ev": 2.178, "r2scan_gap_at_one_k_point_ev": 1.463}, "mean_of_all_stacks": {"electron_barrier_ev": 2.335, "hole_barrier_ev": 2.592, "percent_with_a_gap": 100.0}, "partly_crystallised": false, "strongest_bragg_peak_of_the_cations": 0.207, "mean_atom_of_the_channel_faces": {"bonds_to_insulator_anions": 2.062, "bonds_to_insulator_cations": 0.0, "bonds_along_the_face": 0.0, "share_with_under_four_bonds": 0.062}, "largest_force_left_ev_angstrom": 0.074, "quench_ps": 13.8, "structure_from_learned_potential": {"lattice_angstrom": [[11.782, 0.0, 0.0], [0.0, 11.782, 0.0], [0.0, 0.0, 31.631]], "sites_fractional": [["Ga", 0.0135, 0.0061, 0.4581], ["In", 0.2264, 0.2205, 0.4654], ["Ga", 0.0131, 0.5011, 0.4634], ["In", 0.2359, 0.7291, 0.4654], ["Ga", 0.5422, 0.012, 0.4573], ["In", 0.7226, 0.2345, 0.4691], ["Ga", 0.4939, 0.5179, 0.4693], ["In", 0.808, 0.7696, 0.4739], ["As", 0.1155, 0.3654, 0.4189], ["As", 0.3909, 0.1242, 0.4205], ["As", 0.1259, 0.8721, 0.4164], ["As", 0.3813, 0.6246, 0.4174], ["As", 0.6102, 0.3819, 0.4242], ["As", 0.8782, 0.1299, 0.4204], ["As", 0.6435, 0.8638, 0.4203], ["As", 0.8894, 0.622, 0.4199], ["Ga", 0.9949, 0.2477, 0.3722], ["In", 0.2566, 0.0026, 0.3717], ["Ga", 0.0023, 0.75, 0.3722], ["In", 0.2481, 0.4972, 0.3721], ["Ga", 0.4999, 0.2552, 0.374], ["In", 0.7548, 0.0021, 0.3713], ["Ga", 0.5032, 0.7497, 0.3736], ["In", 0.7474, 0.4981, 0.3741], ["As", 0.1151, 0.125, 0.3259], ["As", 0.385, 0.375, 0.3259], ["As", 0.1151, 0.625, 0.3259], ["As", 0.385, 0.875, 0.3259], ["As", 0.6151, 0.125, 0.3259], ["As", 0.885, 0.375, 0.3259], ["As", 0.6151, 0.625, 0.3259], ["As", 0.885, 0.875, 0.3259], ["Ga", 0.0, 0.0, 0.2793], ["In", 0.25, 0.25, 0.2793], ["Ga", 0.0, 0.5, 0.2793], ["In", 0.25, 0.75, 0.2793], ["Ga", 0.5, 0.0, 0.2793], ["In", 0.75, 0.25, 0.2793], ["Ga", 0.5, 0.5, 0.2793], ["In", 0.75, 0.75, 0.2793], ["As", 0.1151, 0.375, 0.2328], ["As", 0.385, 0.125, 0.2328], ["As", 0.1151, 0.875, 0.2328], ["As", 0.385, 0.625, 0.2328], ["As", 0.6151, 0.375, 0.2328], ["As", 0.885, 0.125, 0.2328], ["As", 0.6151, 0.875, 0.2328], ["As", 0.885, 0.625, 0.2328], ["Ga", 0.0, 0.25, 0.1862], ["In", 0.25, 0.0, 0.1862], ["Ga", 0.0, 0.75, 0.1862], ["In", 0.25, 0.5, 0.1862], ["Ga", 0.5, 0.25, 0.1862], ["In", 0.75, 0.0, 0.1862], ["Ga", 0.5, 0.75, 0.1862], ["In", 0.75, 0.5, 0.1862], ["As", 0.1151, 0.125, 0.1397], ["As", 0.385, 0.375, 0.1397], ["As", 0.1151, 0.625, 0.1397], ["As", 0.385, 0.875, 0.1397], ["As", 0.6151, 0.125, 0.1397], ["As", 0.885, 0.375, 0.1397], ["As", 0.6151, 0.625, 0.1397], ["As", 0.885, 0.875, 0.1397], ["Ga", 0.9976, 0.0085, 0.0919], ["In", 0.2419, 0.2532, 0.0932], ["Ga", 0.9943, 0.5034, 0.0919], ["In", 0.2471, 0.7529, 0.0917], ["Ga", 0.5064, 0.9981, 0.0957], ["In", 0.7546, 0.2446, 0.0904], ["Ga", 0.5002, 0.5052, 0.0926], ["In", 0.746, 0.7535, 0.0927], ["As", 0.1161, 0.3862, 0.043], ["As", 0.3855, 0.124, 0.0541], ["As", 0.1235, 0.8877, 0.0433], ["As", 0.387, 0.6354, 0.0433], ["As", 0.6162, 0.3859, 0.0439], ["As", 0.9011, 0.1364, 0.0428], ["As", 0.609, 0.8778, 0.0475], ["As", 0.878, 0.6264, 0.0436], ["Ga", 0.0136, 0.3341, 0.9788], ["In", 0.2806, 0.0027, 0.9976], ["Ga", 0.9869, 0.7702, 0.0043], ["In", 0.2798, 0.4853, 0.9991], ["Ga", 0.476, 0.2634, 0.0089], ["In", 0.7782, 0.9793, 0.0092], ["Ga", 0.4796, 0.7703, 0.9916], ["In", 0.7088, 0.547, 0.9951], ["O", 0.8319, 0.9769, 0.5521], ["O", 0.6279, 0.7074, 0.9805], ["O", 0.8405, 0.1277, 0.6292], ["Zr", 0.6127, 0.4371, 0.88], ["Zr", 0.1871, 0.3796, 0.831], ["O", 0.6573, 0.0561, 0.7357], ["Zr", 0.5368, 0.0288, 0.9345], ["O", 0.818, 0.2683, 0.5229], ["O", 0.11, 0.7462, 0.5578], ["O", 0.3368, 0.8054, 0.8225], ["Zr", 0.5124, 0.1211, 0.8351], ["Zr", 0.9976, 0.2873, 0.747], ["Zr", 0.5731, 0.2515, 0.6165], ["O", 0.0936, 0.2874, 0.6912], ["O", 0.2998, 0.0297, 0.5526], ["O", 0.4915, 0.5857, 0.6678], ["Zr", 0.7958, 0.147, 0.9097], ["O", 0.4123, 0.4676, 0.7476], ["O", 0.6831, 0.5352, 0.9298], ["O", 0.8087, 0.9893, 0.8093], ["Zr", 0.043, 0.5815, 0.7504], ["O", 0.8649, 0.9572, 0.7245], ["O", 0.5072, 0.2887, 0.8656], ["O", 0.0979, 0.9623, 0.5653], ["O", 0.6631, 0.5654, 0.7332], ["O", 0.4473, 0.2159, 0.5721], ["O", 0.2244, 0.2829, 0.8904], ["O", 0.5799, 0.9602, 0.8135], ["O", 0.1249, 0.5988, 0.4862], ["O", 0.7371, 0.7855, 0.8134], ["O", 0.8897, 0.6042, 0.7816], ["O", 0.8815, 0.8624, 0.9751], ["O", 0.9151, 0.4445, 0.7219], ["O", 0.9534, 0.5547, 0.5926], ["O", 0.894, 0.2052, 0.7033], ["O", 0.334, 0.4774, 0.8385], ["Zr", 0.3493, 0.3774, 0.56], ["O", 0.8694, 0.6371, 0.6615], ["Zr", 0.7815, 0.0804, 0.6874], ["O", 0.4351, 0.9235, 0.9728], ["O", 0.44, 0.7003, 0.9361], ["O", 0.2088, 0.6683, 0.8756], ["O", 0.609, 0.438, 0.8135], ["O", 0.1115, 0.4471, 0.7748], ["O", 0.9445, 0.887, 0.4869], ["O", 0.7884, 0.5048, 0.8507], ["O", 0.9752, 0.6739, 0.8773], ["Zr", 0.0535, 0.9784, 0.7276], ["O", 0.5101, 0.192, 0.9578], ["Zr", 0.8822, 0.8126, 0.6782], ["O", 0.5869, 0.879, 0.9039], ["O", 0.3644, 0.0796, 0.6568], ["O", 0.4639, 0.9029, 0.5843], ["Zr", 0.6279, 0.8886, 0.6139], ["Zr", 0.3722, 0.9167, 0.6675], ["O", 0.2407, 0.2614, 0.5299], ["Zr", 0.0817, 0.5786, 0.915], ["O", 0.7162, 0.2913, 0.5907], ["O", 0.7536, 0.7758, 0.7188], ["O", 0.4152, 0.4346, 0.5085], ["Zr", 0.7482, 0.4561, 0.7677], ["Zr", 0.5705, 0.2178, 0.7217], ["O", 0.13, 0.6921, 0.7842], ["Zr", 0.9602, 0.8652, 0.553], ["O", 0.4516, 0.4407, 0.9134], ["Zr", 0.8426, 0.663, 0.8384], ["Zr", 0.3657, 0.5888, 0.8935], ["O", 0.9955, 0.4671, 0.9514], ["O", 0.5305, 0.2255, 0.7859], ["O", 0.6244, 0.0637, 0.5863], ["Zr", 0.7135, 0.9132, 0.8594], ["O", 0.0469, 0.4423, 0.8662], ["Zr", 0.4263, 0.889, 0.782], ["Zr", 0.7146, 0.9054, 0.762], ["O", 0.9819, 0.1755, 0.5726], ["O", 0.3122, 0.268, 0.8076], ["O", 0.5608, 0.6449, 0.4927], ["O", 0.9919, 0.1012, 0.7703], ["O", 0.2543, 0.1228, 0.9505], ["Zr", 0.3839, 0.2713, 0.917], ["O", 0.6931, 0.3224, 0.7387], ["O", 0.4911, 0.4173, 0.5986], ["Zr", 0.6153, 0.701, 0.9162], ["Zr", 0.8045, 0.1323, 0.5684], ["O", 0.8775, 0.3427, 0.7957], ["O", 0.754, 0.3119, 0.8939], ["O", 0.263, 0.8408, 0.6297], ["Zr", 1.0, 0.1941, 0.6437], ["O", 0.8528, 0.9848, 0.8914], ["O", 0.3227, 0.7754, 0.5207], ["O", 0.341, 0.8931, 0.7278], ["Zr", 0.1462, 0.1307, 0.5578], ["O", 0.3757, 0.0473, 0.8027], ["O", 0.026, 0.8129, 0.7098], ["Zr", 0.4452, 0.3821, 0.7991], ["O", 0.1395, 0.9439, 0.7879], ["Zr", 0.9587, 0.8446, 0.9139], ["O", 0.5581, 0.807, 0.7512], ["Zr", 0.8967, 0.3593, 0.8564], ["Zr", 0.9697, 0.032, 0.8285], ["Zr", 0.8516, 0.4001, 0.5671], ["O", 0.3039, 0.3576, 0.6495], ["O", 0.168, 0.1798, 0.6192], ["O", 0.3575, 0.3356, 0.9803], ["O", 0.529, 0.8499, 0.665], ["O", 0.9078, 0.809, 0.6114], ["Zr", 0.4188, 0.4288, 0.6863], ["O", 0.6549, 0.089, 0.8771], ["O", 0.2419, 0.5329, 0.9372], ["Zr", 0.0888, 0.5771, 0.5501], ["O", 0.1009, 0.2541, 0.801], ["Zr", 0.5608, 0.5699, 0.6089], ["O", 0.0664, 0.9712, 0.9264], ["O", 0.4896, 0.9281, 0.5027], ["O", 0.1969, 0.1074, 0.7301], ["O", 0.1083, 0.0995, 0.4897], ["Zr", 0.2457, 0.8646, 0.5695], ["O", 0.5414, 0.6054, 0.8705], ["O", 0.6031, 0.1187, 0.4953], ["O", 0.561, 0.3474, 0.6715], ["O", 0.1357, 0.0805, 0.8527], ["O", 0.6255, 0.1458, 0.665], ["O", 0.9655, 0.4635, 0.5186], ["O", 0.6601, 0.7841, 0.5637], ["O", 0.7057, 0.0666, 0.9566], ["O", 0.9302, 0.3573, 0.6224], ["Zr", 0.215, 0.1166, 0.7937], ["O", 0.3992, 0.2572, 0.7147], ["O", 0.8688, 0.7155, 0.5343], ["O", 0.2174, 0.4875, 0.5688], ["O", 0.7264, 0.52, 0.5802], ["Zr", 0.167, 0.7931, 0.8281], ["O", 0.0931, 0.5636, 0.6895], ["O", 0.7571, 0.9302, 0.653], ["Zr", 0.1208, 0.1302, 0.9134], ["Zr", 0.9635, 0.4967, 0.6623], ["O", 0.9214, 0.1815, 0.8628], ["O", 0.6713, 0.7002, 0.6369], ["Zr", 0.8127, 0.67, 0.5947], ["O", 0.4269, 0.0955, 0.8914], ["O", 0.0333, 0.0384, 0.6697], ["Zr", 0.6049, 0.6984, 0.7031], ["O", 0.9815, 0.2178, 0.9425], ["O", 0.047, 0.7207, 0.9523], ["O", 0.0093, 0.8691, 0.8497], ["Zr", 0.5043, 0.7646, 0.5311], ["Zr", 0.2609, 0.2056, 0.6776], ["O", 0.7758, 0.7653, 0.8926], ["Zr", 0.4762, 0.0523, 0.5499], ["O", 0.4564, 0.6561, 0.577]]}, "structure_after_r2scan": {"lattice_angstrom": [[11.782, 0.0, 0.0], [0.0, 11.782, 0.0], [0.0, 0.0, 31.631]], "sites_fractional": [["Ga", 0.0068, 0.0083, 0.4595], ["In", 0.2258, 0.2227, 0.4673], ["Ga", 0.0106, 0.4999, 0.4619], ["In", 0.2338, 0.7258, 0.4641], ["Ga", 0.5376, 0.0084, 0.4579], ["In", 0.7187, 0.2315, 0.4696], ["Ga", 0.4887, 0.5165, 0.4722], ["In", 0.8013, 0.7691, 0.4749], ["As", 0.1149, 0.3635, 0.4187], ["As", 0.3884, 0.1248, 0.4216], ["As", 0.1194, 0.8719, 0.4181], ["As", 0.3823, 0.6231, 0.4176], ["As", 0.607, 0.3818, 0.4255], ["As", 0.8763, 0.1326, 0.4202], ["As", 0.6408, 0.8619, 0.4208], ["As", 0.8872, 0.6249, 0.4201], ["Ga", 0.9949, 0.2473, 0.3718], ["In", 0.2541, 0.001, 0.3729], ["Ga", 0.001, 0.7498, 0.3721], ["In", 0.2477, 0.4963, 0.3725], ["Ga", 0.4993, 0.2545, 0.3745], ["In", 0.7541, 0.0011, 0.3719], ["Ga", 0.5028, 0.7497, 0.3737], ["In", 0.7461, 0.4975, 0.375], ["As", 0.1151, 0.125, 0.3259], ["As", 0.385, 0.375, 0.3259], ["As", 0.1151, 0.625, 0.3259], ["As", 0.385, 0.875, 0.3259], ["As", 0.6151, 0.125, 0.3259], ["As", 0.885, 0.375, 0.3259], ["As", 0.6151, 0.625, 0.3259], ["As", 0.885, 0.875, 0.3259], ["Ga", 0.0, 0.0, 0.2793], ["In", 0.25, 0.25, 0.2793], ["Ga", 0.0, 0.5, 0.2793], ["In", 0.25, 0.75, 0.2793], ["Ga", 0.5, 0.0, 0.2793], ["In", 0.75, 0.25, 0.2793], ["Ga", 0.5, 0.5, 0.2793], ["In", 0.75, 0.75, 0.2793], ["As", 0.1151, 0.375, 0.2328], ["As", 0.385, 0.125, 0.2328], ["As", 0.1151, 0.875, 0.2328], ["As", 0.385, 0.625, 0.2328], ["As", 0.6151, 0.375, 0.2328], ["As", 0.885, 0.125, 0.2328], ["As", 0.6151, 0.875, 0.2328], ["As", 0.885, 0.625, 0.2328], ["Ga", 0.0, 0.25, 0.1862], ["In", 0.25, 0.0, 0.1862], ["Ga", 0.0, 0.75, 0.1862], ["In", 0.25, 0.5, 0.1862], ["Ga", 0.5, 0.25, 0.1862], ["In", 0.75, 0.0, 0.1862], ["Ga", 0.5, 0.75, 0.1862], ["In", 0.75, 0.5, 0.1862], ["As", 0.1151, 0.125, 0.1397], ["As", 0.385, 0.375, 0.1397], ["As", 0.1151, 0.625, 0.1397], ["As", 0.385, 0.875, 0.1397], ["As", 0.6151, 0.125, 0.1397], ["As", 0.885, 0.375, 0.1397], ["As", 0.6151, 0.625, 0.1397], ["As", 0.885, 0.875, 0.1397], ["Ga", 0.9969, 0.0082, 0.0914], ["In", 0.2425, 0.2527, 0.0931], ["Ga", 0.9946, 0.5028, 0.0917], ["In", 0.2462, 0.7529, 0.0916], ["Ga", 0.5065, 0.9972, 0.0954], ["In", 0.7547, 0.2436, 0.09], ["Ga", 0.5002, 0.5035, 0.092], ["In", 0.7454, 0.7532, 0.0923], ["As", 0.1134, 0.3827, 0.0436], ["As", 0.3819, 0.1193, 0.0539], ["As", 0.1191, 0.8846, 0.043], ["As", 0.3842, 0.6314, 0.0436], ["As", 0.6124, 0.3797, 0.0432], ["As", 0.8997, 0.1351, 0.0417], ["As", 0.6061, 0.8746, 0.0468], ["As", 0.8737, 0.6211, 0.0436], ["Ga", 0.0104, 0.327, 0.9799], ["In", 0.2751, 0.9987, 0.9975], ["Ga", 0.9821, 0.7643, 0.0045], ["In", 0.2765, 0.4803, 0.9989], ["Ga", 0.4701, 0.2573, 0.008], ["In", 0.775, 0.9755, 0.0085], ["Ga", 0.4735, 0.7624, 0.9906], ["In", 0.7047, 0.5403, 0.9947], ["O", 0.8021, 0.9608, 0.5643], ["O", 0.6217, 0.6982, 0.9803], ["O", 0.8361, 0.1301, 0.6317], ["Zr", 0.6001, 0.4267, 0.8799], ["Zr", 0.174, 0.3717, 0.8276], ["O", 0.6596, 0.0527, 0.7363], ["Zr", 0.5275, 0.0194, 0.934], ["O", 0.8175, 0.2601, 0.5229], ["O", 0.098, 0.7418, 0.5569], ["O", 0.3451, 0.7769, 0.8201], ["Zr", 0.5035, 0.1098, 0.8336], ["Zr", 0.9979, 0.3011, 0.7441], ["Zr", 0.5737, 0.248, 0.617], ["O", 0.0957, 0.2859, 0.6884], ["O", 0.2944, 0.0228, 0.5519], ["O", 0.4851, 0.5815, 0.666], ["Zr", 0.7809, 0.1392, 0.9086], ["O", 0.408, 0.4538, 0.745], ["O", 0.6739, 0.5241, 0.9297], ["O", 0.7967, 0.9867, 0.8105], ["Zr", 0.0356, 0.5873, 0.747], ["O", 0.8637, 0.9438, 0.7274], ["O", 0.4941, 0.2777, 0.8645], ["O", 0.0892, 0.9562, 0.5624], ["O", 0.6506, 0.5609, 0.7357], ["O", 0.4447, 0.2156, 0.5724], ["O", 0.2171, 0.272, 0.8889], ["O", 0.5699, 0.9482, 0.8132], ["O", 0.124, 0.5953, 0.4849], ["O", 0.7369, 0.7795, 0.8118], ["O", 0.8809, 0.5943, 0.78], ["O", 0.877, 0.8559, 0.975], ["O", 0.9233, 0.4454, 0.7179], ["O", 0.954, 0.5455, 0.5918], ["O", 0.9019, 0.1951, 0.7075], ["O", 0.3215, 0.4663, 0.8371], ["Zr", 0.3461, 0.3747, 0.5642], ["O", 0.8862, 0.6297, 0.6623], ["Zr", 0.7874, 0.072, 0.6901], ["O", 0.427, 0.9158, 0.973], ["O", 0.4332, 0.6901, 0.9362], ["O", 0.2041, 0.662, 0.8768], ["O", 0.5952, 0.4292, 0.8136], ["O", 0.1027, 0.4466, 0.7734], ["O", 0.9228, 0.9028, 0.4904], ["O", 0.7792, 0.4992, 0.8481], ["O", 0.9672, 0.6682, 0.879], ["Zr", 0.0639, 0.9563, 0.7265], ["O", 0.5007, 0.1826, 0.9573], ["Zr", 0.8809, 0.8048, 0.68], ["O", 0.5802, 0.8693, 0.9052], ["O", 0.3706, 0.072, 0.6525], ["O", 0.4715, 0.9077, 0.5852], ["Zr", 0.6451, 0.9025, 0.6089], ["Zr", 0.3869, 0.9064, 0.6588], ["O", 0.2364, 0.2592, 0.5323], ["Zr", 0.0751, 0.5713, 0.9156], ["O", 0.7182, 0.2874, 0.5911], ["O", 0.7491, 0.766, 0.7179], ["O", 0.4111, 0.4336, 0.5116], ["Zr", 0.7337, 0.4546, 0.7716], ["Zr", 0.5727, 0.2142, 0.7217], ["O", 0.1165, 0.6783, 0.7893], ["Zr", 0.9462, 0.8635, 0.555], ["O", 0.4422, 0.4308, 0.9127], ["Zr", 0.8409, 0.657, 0.8372], ["Zr", 0.3578, 0.5809, 0.8924], ["O", 0.9909, 0.4615, 0.9534], ["O", 0.5214, 0.2168, 0.7849], ["O", 0.6195, 0.0739, 0.5865], ["Zr", 0.7015, 0.902, 0.8585], ["O", 0.038, 0.4333, 0.8659], ["Zr", 0.4068, 0.8797, 0.7779], ["Zr", 0.7071, 0.8971, 0.7615], ["O", 0.9768, 0.1579, 0.5729], ["O", 0.2971, 0.2586, 0.8042], ["O", 0.5568, 0.6448, 0.4945], ["O", 0.017, 0.0504, 0.7761], ["O", 0.248, 0.1179, 0.9502], ["Zr", 0.3746, 0.2609, 0.9164], ["O", 0.6924, 0.3183, 0.7405], ["O", 0.4961, 0.4155, 0.5992], ["Zr", 0.6079, 0.6897, 0.9159], ["Zr", 0.8017, 0.1299, 0.5706], ["O", 0.8728, 0.342, 0.7947], ["O", 0.742, 0.3042, 0.8926], ["O", 0.2632, 0.834, 0.6258], ["Zr", 0.9993, 0.1846, 0.6449], ["O", 0.8419, 0.9735, 0.8918], ["O", 0.3177, 0.7721, 0.5198], ["O", 0.3484, 0.8798, 0.718], ["Zr", 0.1433, 0.1237, 0.5573], ["O", 0.3696, 0.0393, 0.8016], ["O", 0.023, 0.7886, 0.7153], ["Zr", 0.432, 0.3709, 0.7976], ["O", 0.1899, 0.9158, 0.7826], ["Zr", 0.9545, 0.8379, 0.9139], ["O", 0.5512, 0.8057, 0.7489], ["Zr", 0.8871, 0.3536, 0.8555], ["Zr", 0.9538, 0.0229, 0.833], ["Zr", 0.8512, 0.3949, 0.566], ["O", 0.3117, 0.3431, 0.6428], ["O", 0.1624, 0.1613, 0.6202], ["O", 0.3514, 0.3297, 0.9801], ["O", 0.5467, 0.8428, 0.6592], ["O", 0.9043, 0.8015, 0.6129], ["Zr", 0.4177, 0.4236, 0.6829], ["O", 0.6445, 0.079, 0.877], ["O", 0.235, 0.5256, 0.9375], ["Zr", 0.0859, 0.5723, 0.5484], ["O", 0.0866, 0.2444, 0.7966], ["Zr", 0.5598, 0.5721, 0.607], ["O", 0.0594, 0.9656, 0.925], ["O", 0.487, 0.9257, 0.5037], ["O", 0.1942, 0.0942, 0.7262], ["O", 0.1054, 0.1011, 0.4898], ["Zr", 0.2328, 0.8564, 0.5669], ["O", 0.5323, 0.5954, 0.8704], ["O", 0.5987, 0.116, 0.4953], ["O", 0.5625, 0.3439, 0.6722], ["O", 0.1278, 0.0705, 0.8511], ["O", 0.6314, 0.1433, 0.6659], ["O", 0.9637, 0.4602, 0.5168], ["O", 0.6529, 0.7674, 0.5686], ["O", 0.6978, 0.0616, 0.9571], ["O", 0.9372, 0.3466, 0.6205], ["Zr", 0.2035, 0.1015, 0.7921], ["O", 0.3983, 0.2482, 0.7116], ["O", 0.8627, 0.7152, 0.5352], ["O", 0.2115, 0.4849, 0.5702], ["O", 0.7282, 0.514, 0.5765], ["Zr", 0.1736, 0.7854, 0.8277], ["O", 0.106, 0.5571, 0.6891], ["O", 0.7611, 0.9257, 0.6549], ["Zr", 0.1156, 0.1266, 0.9122], ["Zr", 0.9813, 0.4889, 0.6591], ["O", 0.9126, 0.1765, 0.8646], ["O", 0.6812, 0.6662, 0.6407], ["Zr", 0.8142, 0.6578, 0.5975], ["O", 0.419, 0.0835, 0.8908], ["O", 0.0147, 0.0173, 0.6708], ["Zr", 0.5998, 0.6917, 0.7019], ["O", 0.983, 0.2128, 0.943], ["O", 0.0427, 0.7147, 0.9529], ["O", 0.0096, 0.8634, 0.8482], ["Zr", 0.4988, 0.7627, 0.5331], ["Zr", 0.2661, 0.1924, 0.6756], ["O", 0.7642, 0.7527, 0.8906], ["Zr", 0.4689, 0.0538, 0.5499], ["O", 0.4453, 0.6549, 0.5775]]}, "definitions": "The barrier for holes is the channel's valence edge less the insulator's, and that for electrons is the insulator's conduction edge less the channel's. By our own rule, the glass's valence edge passes over one filled level for every 20 anions, which in oxides usually puts it 0.2 to 0.7 eV under the highest, and with nitrogen can put it further. Its conduction edge passes over up to as many empty levels that are spread over fewer than ten atoms.", "run_times": ["r²SCAN and HSE06 on the channel's crystal in our DFT code (8 atoms): 279 s on 16 vCPUs (AMD EPYC).", "melt, quench and vibrations of the glass with PET-MAD, 6 runs (99 atoms): 888 to 1,535 s each on 4 vCPUs (AMD EPYC, Intel Xeon).", "r²SCAN relaxation of the glass in our DFT code, 6 runs (99 atoms): 70 to 394 s each on 16 vCPUs (AMD EPYC, Intel Xeon).", "levels of the glass in our DFT code, once with HSE06 and twice with dielectric-dependent PBE0, 6 runs (99 atoms): 195 to 486 s each on 16 vCPUs (AMD EPYC, Intel Xeon).", "melt and quench of the insulator on the channel with PET-MAD, 10 runs (238 atoms): 619 to 1,355 s each on 16 vCPUs (AMD EPYC, Intel Xeon).", "r²SCAN relaxation of the stack in our DFT code, 10 runs (238 atoms): 275 to 543 s each on 16 vCPUs (AMD EPYC, Intel Xeon)."]}